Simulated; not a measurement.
{"formula": "Co4AgGa5", "space_group": "P4/mmm", "property": "plasma frequency and Fermi velocity", "method": {"name": "r²SCAN", "program": "The DFT code and BoltzTraP2 26.3.1", "known_error": "In our tests on 28 metals, its plasma frequencies missed the measured ones by 13% in the median and were mostly too high, most of all in the magnets Fe and FeSn, at 1.7 and 2.6 times the measured."}, "notes": ["BoltzTraP2 interpolated the bands from 1020 irreducible k-points. The sums over the Fermi surface are at 300 K, without spin–orbit coupling. The plasma frequency is Drude's, unscreened. All electrons are taken to have one mean free path λ, which isn't calculated. Correlations that make electrons heavier are left out.", "These are the figures of the magnetic order that is given, and can change much with that order.", "The remaining notes are on the crystal's structure and ground state.", "r²SCAN puts the magnetic metals Cr, Fe and Co too low in energy beside many of their compounds, so one that has been made can seem unstable, most of all where that element is among its competing phases.", "r²SCAN can give a metal moments that are too large, or that the real one lacks, and can choose the wrong order."], "values": {"plasma_frequency_eV": 4.38, "rms_fermi_velocity_1e5_m_per_s": 5.79, "resistivity_times_mean_free_path_1e-16_ohm_m2": 15.1, "lowest_plasma_frequency_eV": 2.85, "highest_plasma_frequency_eV": 4.98, "resistivity_times_mean_free_path_along_best_axis_1e-16_ohm_m2": 11.6, "resistivity_times_mean_free_path_along_worst_axis_1e-16_ohm_m2": 37.2}, "structure": {"cell": {"a": 2.876, "c": 15.303}, "sites": [["Co", "2g", 0, 0, 0.2223], ["Co", "2g", 0, 0, 0.4082], ["Ag", "1a", 0, 0, 0], ["Ga", "1d", 0.5, 0.5, 0.5], ["Ga", "2h", 0.5, 0.5, 0.1322], ["Ga", "2h", 0.5, 0.5, 0.3159]], "relaxed_in": "r²SCAN", "starting_structure": "a calculated one from the Alexandria database"}, "ground_state": {"method": "r²SCAN", "program": "dft", "energy_above_hull_meV_per_atom": 57, "magnetic_order": "antiferromagnetic"}, "notes_on_the_results": {"notes": ["The plasma frequency is 4.98 eV in the ab plane and 2.85 along c, with a root mean square of 4.38. On their own k-mesh, these sums have 0.28 states per eV and atom at the Fermi level.", "The resistivity times λ is 11.6 × 10⁻¹⁶ Ω m² in the ab plane and 37.2 along c, with a harmonic mean of 15.1."]}, "run_times": {"this_property": ["r²SCAN single point with band energies, 8 runs (10 atoms, 784 k-points, spin-polarised): from 34 s (bands at 77 k-points) to 2.0 min (bands at 320 k-points) on 16 vCPUs (Intel Xeon), summing to 11 min.", "BoltzTraP2, band interpolation and Boltzmann transport, 4 runs (10 atoms, 14 bands): from 9 s (77 irreducible k-points) to 17 s (1,020 irreducible k-points) on 4 vCPUs (AMD EPYC), summing to 45 s.", "Together these used 2.9 vCPU-hours."]}}